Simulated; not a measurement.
{"formula": "La8Si5ON14", "space_group": "P-1", "property": "orbital make-up of the electronic states", "method": {"name": "r²SCAN, with Löwdin's projections of the states", "program": "our DFT code", "known_error": "In our tests on 61 crystals, our DFT code and VASP agreed within 0.05 eV on a centre and 1 point on a share nine times in ten, but another choice of orbitals often changes a share by 10 to 60% of itself, and typically moves a centre by 0.1 eV, or by 0.3 for an early metal's d and 0.7 for a metal's p."}, "notes": ["Our DFT code projects the states on free atoms' orbitals, made orthogonal by Löwdin's method, and our own script averages over energy, so counts and shares are approximate.", "A shell's centre is the mean energy of the middle 80% of its filled states, over all its element's atoms, and its marks are the means around their 10% and 90% points. Its count includes its share of the bonds, so a formally empty shell has one too.", "What a shell has below the lowest energy that is counted, as in the 2s bands of N, O and F, is left out, so its count can be short.", "Energies are from the valence-band top, and states are counted down to −12 eV. A shell may have gaps between its marks, so its centre is a mean and needn't be a level. Weight in a distant band can pull a mark far out, and the centre too.", "The shares of the highest filled and the lowest empty state are means over any states that are degenerate with them. Those within 0.3 eV can differ, since a flatter band nearby can outweigh that state.", "The rest of the states lies in shells that aren't named, such as most elements' outer s, or in no orbital, as between the atoms. Most metals' empty p shells aren't projected on, so their neighbours' counts and shares take in part of that weight.", "The d shell of La is wide enough to take in part of the neighbours' states, so its weight in the filled states can be too high.", "The f shell of La is empty in the free atom, so its count is mixed in from other states, and its weight in the filled states depends much on the projection.", "r²SCAN puts the empty f levels of La too low, so their share of the lowest empty states can be too high.", "The remaining notes are on the crystal's structure and ground state.", "The gap in r²SCAN is typically 20 to 30% too narrow, by our tests."], "values": {"filled_shells": {"La 5d": {"electrons_per_atom": 1.3, "centre_eV": -2.35, "lower_mark_eV": -4.6, "upper_mark_eV": -0.8}, "La 4f": {"electrons_per_atom": 0.2, "centre_eV": -1.49, "lower_mark_eV": -3.9, "upper_mark_eV": -0.4}, "Si 3p": {"electrons_per_atom": 1.0, "centre_eV": -4.12, "lower_mark_eV": -6.4, "upper_mark_eV": -2.2}, "O 2p": {"electrons_per_atom": 4.9, "centre_eV": -3.87, "lower_mark_eV": -6.0, "upper_mark_eV": -1.8}, "N 2p": {"electrons_per_atom": 4.2, "centre_eV": -2.17, "lower_mark_eV": -5.0, "upper_mark_eV": -0.6}}, "shares_within_0.3_eV_of_the_valence_band_top_percent": {"N 2p": 83, "La 5d": 7, "La 4f": 5, "the rest": 4}, "shares_within_0.3_eV_of_the_conduction_band_bottom_percent": {"La 5d": 64, "La 4f": 21, "N 2p": 7, "Si 3p": 2, "the rest": 6}, "shares_of_the_highest_filled_state_percent": {"N 2p": 84, "La 5d": 6, "La 4f": 6, "the rest": 4}, "shares_of_the_lowest_empty_state_percent": {"La 5d": 69, "La 4f": 13, "N 2p": 7, "Si 3p": 3, "the rest": 7}}, "structure": {"cell": {"a": 5.748, "b": 11.394, "c": 13.475, "alpha": 67.71, "beta": 90, "gamma": 89.14}, "sites": [["La", "2i", 0.1822, 0.3947, 0.4152], ["La", "2i", 0.2384, 0.0819, 0.1562], ["La", "2i", 0.2439, 0.5016, 0.0962], ["La", "2i", 0.2539, 0.8863, 0.5151], ["La", "2i", 0.2596, 0.7118, 0.7993], ["La", "2i", 0.2614, 0.082, 0.6712], ["La", "2i", 0.2961, 0.8147, 0.0403], ["La", "2i", 0.302, 0.4012, 0.7219], ["Si", "2i", 0.168, 0.0937, 0.8932], ["Si", "2i", 0.1921, 0.7213, 0.2941], ["Si", "2i", 0.2329, 0.1642, 0.3489], ["Si", "2i", 0.2342, 0.3352, 0.967], ["Si", "2i", 0.3104, 0.6275, 0.4796], ["O", "2i", 0.2358, 0.3192, 0.2679], ["N", "1a", 0, 0, 0], ["N", "1h", 0.5, 0.5, 0.5], ["N", "2i", 0.0046, 0.0938, 0.312], ["N", "2i", 0.0132, 0.6992, 0.9551], ["N", "2i", 0.0346, 0.852, 0.2124], ["N", "2i", 0.0439, 0.622, 0.4104], ["N", "2i", 0.1926, 0.1538, 0.4787], ["N", "2i", 0.2186, 0.4828, 0.8645], ["N", "2i", 0.2599, 0.6454, 0.5983], ["N", "2i", 0.2794, 0.2181, 0.9162], ["N", "2i", 0.2865, 0.623, 0.2293], ["N", "2i", 0.3845, 0.0026, 0.8695], ["N", "2i", 0.412, 0.7583, 0.3701], ["N", "2i", 0.4765, 0.3239, 0.0471], ["N", "2i", 0.4879, 0.0904, 0.3371]], "relaxed_in": "r²SCAN", "starting_structure": "a calculated one from the Materials Project"}, "ground_state": {"method": "r²SCAN", "program": "our DFT code", "energy_above_hull_meV_per_atom": 0, "magnetic_order": "none"}, "run_times": {"this_property": ["Our DFT code, r²SCAN single point with density of states (56 atoms, 45 k-points, 300-point k-mesh for the density of states): 8.7 min on 16 vCPUs (AMD EPYC)."]}}